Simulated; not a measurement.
{"property": "XPS core-level shifts at a defect", "host": "β-Ga₂O₃", "formula": "Ga2O3", "space_group": "C2/m", "defect": "C on a site of O next to F on a site of O", "symbol": "C_O–F_O(-1)", "charge": -1, "series": ["Core-level shifts of C in β-Ga₂O₃", "Core-level shifts of F in β-Ga₂O₃", "Core-level shifts of the host's atoms around a guest on a site of O next to F on a site of O in β-Ga₂O₃"], "method": "Every value is calculated by DFT, and not measured, in the plane-wave PAW program VASP 6.6.1. The cell has 170 sites, on a lattice from r²SCAN in our DFT code, with one mean-value k-point, a cutoff of 410 eV, a finer grid for the density than usual and the PAW files C, F, Ga_d_GW and O. The start is the lowest state of this charge in an earlier search of many sites, shapes and spins, in r²SCAN and HSE06. Its relaxation is in the meta-GGA r²SCAN, as a closed shell. That state's bonds, charges and core levels are used to choose at most three atoms, within 5.5 Å of the defect. On that structure, r²SCAN, the screened hybrid HSE06 and the GGA PBEsol give each one's binding energy as the difference of two total energies (ΔSCF), without and with a whole core hole. Its electron leaves the cell, the valence electrons relax, and the atoms and the other core electrons are held. The hole has no spin, and there is no spin–orbit coupling. Such an energy holds a constant of the PAW file, so only its shift is given, from a reference in the same supercell. Our own code aligns each cell with the perfect one by its far atoms' core levels, and takes out the potential of a charged defect's images, as Kumagai and Oba's point charges (Phys. Rev. B 89, 195205) in the crystal's calculated static permittivity. Bader charges are from critic2, with the smooth valence density summed in the whole density's basins, so they can differ from all-electron ones. The warm-ups start from neutral atoms' density, which in a charged cell draws a harmless warning from VASP's mixer (BRMIX).", "definitions": "A positive shift is to a higher binding energy. It's that between two peaks of one sample, with one Fermi level, in the limit of few defects. A defect that moves the Fermi level also moves all the peaks together, which isn't counted. A charged defect's own potential is counted, with no screening by free carriers or by a nearby defect of the other sign. The initial-state part is from the Kohn–Sham core level in the ground state, and the screening part is the rest, which is negative where the electrons screen the hole better than at the reference. The final state is the one that an SCF with a closed shell reached, and there are no satellites, widths or intensities. Few atoms lie beside a dilute defect, so a shift doesn't show that its peak could be seen. A small v is a vacancy.", "lab_check": "This method missed its lab check, whose mark was a mean miss of 25%. On 36 shifts of a host's atom with one or two known bonds changed, r²SCAN's mean miss was 0.63 eV, or 56% of the measured shifts' mean size (59% in HSE06 and 52% in PBEsol). Of the 34 that were measured at 0.3 eV or more, it gave 33 the right sign and 1 almost no shift, but it gave the smaller shift of Si–H in silicon the wrong sign. All are lines of O, C, Si, Ge or As, so no metal's line was checked, and none was measured at a lone defect in a bulk crystal. They are of the same bond at a surface, at an interface or in a film, where its strain, screening and charge differ. Our shift was too large in 13 of the 14 where our defect was charged (mostly O–H), and too small in 15 of the 22 where it was neutral. On 6 shifts between two forms of a guest, mostly in heavily doped or implanted samples, r²SCAN's mean miss was 2.55 eV (89%), with every sign right. Most of that miss is from two shifts in SiO₂ between forms of opposite charge, which it made about 2.5 times too large.", "known_error": "In our tests in r²SCAN, a cell about twice as large moved 35 shifts at 16 charged defects by a mean 0.02 eV (1.5% of their mean size) and at most 0.08, and 12 shifts at 6 neutral ones by a mean 0.04 eV (6%) and at most 0.15, at a deep defect in silicon. A cutoff of 600 eV with harder PAW files for the light elements moved 20 shifts by a mean 0.01 eV (0.7%). Like atoms' core levels in the perfect cells differ by up to 0.04 eV, and mostly by under 0.01, so a shift of under 0.1 eV means little. Searching 61 defects again, with three times the random moves, found a lower state at 7 of their 183 stable charges (4%).", "lines": [{"line": "C 1s", "atom": "C1", "which": "the defect's own C", "neighbours_in_r²SCAN": "4 Ga at 1.89 to 1.94 Å", "Bader_charge_in_r²SCAN_e": -1.5, "against": "the line of C_i(+4) in the same crystal", "note": "With the hole in the reference the lowest empty level lies only 0.03 eV in r²SCAN above the highest filled one, at this k-point, and the far atoms feel only part of the charge that they do of a hole in the perfect crystal (50% in r²SCAN). So some charge may have fallen towards that hole, or another final state may lie close by, and this shift is less sure.", "shift_eV": {"r²SCAN": -11.28, "HSE06": -11.81}, "no_value": {"PBEsol": "Its reference gave no value. With the core hole, the far atoms feel about half of the usual charge or less, by a rough test of ours. So unless a filled defect level is only polarised, the valence band may have given the defect much of an electron, leaving a hole spread over the cell, whose energy this cell can't give."}, "agreement_between_methods": "The two methods agree on the sign. They span 0.53 eV, or 5% of their mean size.", "parts_in_r²SCAN_eV": {"initial_state": -10.05, "screening": -1.23}, "alignment_and_images_included_in_r²SCAN_eV": -1.5, "reference_sites_in_r²SCAN": [{"neighbours": "3 O at 1.29 to 1.30 Å", "Bader_charge_e": 2.3}]}, {"line": "F 1s", "atom": "F2", "which": "the defect's own F", "neighbours_in_r²SCAN": "3 Ga at 1.84 to 2.36 Å", "Bader_charge_in_r²SCAN_e": -0.8, "against": "the line of F_O(+1) in the same crystal", "shift_eV": {"r²SCAN": -1.51, "HSE06": -1.53, "PBEsol": -1.43}, "agreement_between_methods": "The three methods agree on the sign. They span 0.10 eV, or 7% of their mean size.", "parts_in_r²SCAN_eV": {"initial_state": -1.52, "screening": 0.01}, "alignment_and_images_included_in_r²SCAN_eV": -0.59, "reference_sites_in_r²SCAN": [{"neighbours": "3 Ga at 1.93 to 2.18 Å", "Bader_charge_e": -0.79}]}, {"line": "Ga 2p", "atom": "Ga5", "which": "the Ga whose bonds the defect changes most, or one of several such, which is on or near a site of its own, 1.9 Å from the nearest part of the defect", "neighbours_in_r²SCAN": "1 C at 1.93 Å, 4 O at 1.96 to 2.08 Å and 1 F at 2.36 Å", "Bader_charge_in_r²SCAN_e": 1.77, "against": "the line of Ga on the same kind of site in the perfect crystal", "shift_eV": {"r²SCAN": -0.95, "HSE06": -1.01, "PBEsol": -0.88}, "shift_from_the_mean_line_of_all_its_sites_eV": {"r²SCAN": -1.0, "HSE06": -1.05, "PBEsol": -0.95}, "agreement_between_methods": "The three methods agree on the sign. They span 0.13 eV, or 14% of their mean size.", "parts_in_r²SCAN_eV": {"initial_state": -0.67, "screening": -0.28}, "alignment_and_images_included_in_r²SCAN_eV": -0.29, "reference_sites_in_r²SCAN": [{"share": 0.5, "neighbours": "4 O at 1.84 to 1.87 Å", "Bader_charge_e": 1.91, "shift_from_the_mean_eV": 0.04}, {"is_this_atom's": true, "share": 0.5, "neighbours": "6 O at 1.94 to 2.08 Å", "Bader_charge_e": 2.0, "shift_from_the_mean_eV": -0.04}]}], "structure_in_r²SCAN": {"shape": "One C lies on a 4-fold site of O, with 4 Ga at 1.89 to 1.94 Å. One F lies 0.35 Å from a 3-fold site of O, with 3 Ga at 1.84 to 2.36 Å. Those two atoms are 2.82 Å apart. The site of O that holds C is of kind 1 of 3, which has 4 Ga at 1.87 to 2.07 Å in the perfect crystal. The site of O that holds F is of kind 3 of 3, which has 3 Ga at 1.84 to 1.94 Å in the perfect crystal.", "largest_force_eV_per_Å": 0.03, "triplet_above_the_closed_shell_at_this_structure_and_k_point_eV": 2.54, "nearest_and_most_shifted_atoms": {"columns": "atom, x, y and z (Å from the defect's middle), Bader charge (e), and initial-state shift (eV; C 1s, F 1s, Ga 2p and O 1s) from its own site in the perfect crystal, or for one of the defect's own atoms from its reference", "rows": ["C1 0.318 0.001 -1.371 -1.50 -10.05", "F2 -0.318 -0.001 1.372 -0.80 -1.52", "Ga3 0.389 0.008 3.075 +1.94 +0.14", "Ga4 1.657 0.005 -2.710 +1.66 -0.97", "Ga5 0.254 1.588 -0.273 +1.77 -0.67", "Ga6 0.252 -1.577 -0.260 +1.78 -0.67", "Ga7 -1.427 0.007 -2.223 +1.78 -0.87", "O8 -1.767 -1.703 -0.744 -1.32 -1.05", "O9 -1.765 1.715 -0.753 -1.32 -1.05", "O10 1.341 1.544 3.132 -1.29 -0.03", "O11 1.338 -1.530 3.150 -1.29 -0.01", "O12 -2.571 1.522 2.313 -1.30 -0.29", "O13 -2.576 -1.516 2.313 -1.30 -0.30", "O14 -1.048 -0.005 4.203 -1.31 -0.08", "O15 2.153 1.558 0.325 -1.30 -0.55", "O16 2.151 -1.549 0.335 -1.30 -0.55", "O17 -1.224 1.596 -3.378 -1.31 -0.58", "O18 -1.233 -1.589 -3.378 -1.31 -0.58"]}, "references": {"C_i(+4)": "One C lies between the sites, with 3 O at 1.29 to 1.30 Å. Of the host's other atoms, these have drawn apart: Ga–O from 1.94 to 2.81 Å and Ga–O from 1.94 to 2.80 Å.", "F_O(+1)": "One F lies on a 3-fold site of O, with 3 Ga at 1.93 to 2.18 Å. The site of O that holds F is of kind 3 of 3, which has 3 Ga at 1.84 to 1.94 Å in the perfect crystal."}, "primitive_cell_Å": ["0.0000 3.0398 0.0000", "-1.3888 0.0000 5.6410", "6.1283 -1.5199 0.0022"], "supercell_matrix": [[-2, -2, -1], [-4, 1, 0], [1, -1, -2]], "nearest_image_Å": 12.6}, "run_times": ["r²SCAN relaxation in VASP, with core levels and a triplet's single point, 3 runs (170 to 171 atoms): 1,823 to 2,735 s each on 16 vCPUs (AMD EPYC).", "r²SCAN relaxation of the perfect cell in VASP, with core levels (170 atoms): 1,010 s on 16 vCPUs (AMD EPYC).", "r²SCAN single point in VASP, and its Bader charges in critic2, 4 runs (170 to 171 atoms): 459 to 871 s each on 16 vCPUs (AMD EPYC, Intel Xeon).", "r²SCAN single points without a core hole and with each, in VASP, from a semilocal warm-up, 5 runs (170 to 171 atoms): 901 to 2,211 s each on 16 vCPUs (AMD EPYC).", "HSE06 single point without a core hole, in VASP, from a semilocal warm-up, 4 runs (170 to 171 atoms): 1,818 to 2,837 s each on 16 vCPUs (AMD EPYC, Intel Xeon).", "HSE06 single point with a core hole, in VASP, from a semilocal warm-up, 10 runs (170 to 171 atoms): 2,048 to 4,410 s each on 16 vCPUs (AMD EPYC, Intel Xeon).", "PBEsol single points without a core hole and with each, in VASP, from a semilocal warm-up, 5 runs (170 to 171 atoms): 577 to 1,921 s each on 16 vCPUs (AMD EPYC, Intel Xeon).", "PBEsol single point without a core hole, in VASP, from a semilocal warm-up (170 atoms): 371 s on 16 vCPUs (AMD EPYC)."]}